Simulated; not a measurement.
{"formula": "YAu2", "space_group": "I4/mmm", "property": "relaxed structure and ground state", "method": {"name": "LAK", "program": "VASP 6.6.1", "in_general": "The crystal is relaxed with density functional theory in VASP, a plane-wave PAW code, using LAK, a meta-GGA functional, with spin. DFT starts from a learned potential's guess (PET-MAD or PET-OMat) where that lies near the starting structure, and from the starting structure too where the guess goes far. A few collinear magnetic orders are tried wherever a moment survives, and the relaxation keeps the starting symmetry unless such an order lowers it. All this is at 0 K, for perfectly ordered crystals, without zero-point energy, spin–orbit coupling, a Hubbard U or long-range dispersion forces. VASP gives the energies, forces and stresses, and our own optimiser moves the atoms and the cell, with the stress corrected for the finite cutoff."}, "structure": {"cell": {"a": 3.808, "c": 9.248}, "sites": [["Y", "2a", 0, 0, 0], ["Au", "4e", 0, 0, 0.3375]], "relaxed_in": "LAK", "starting_structure": "a calculated one from the Materials Project", "before_relaxation": {"space_group": "I4/mmm", "cell": {"a": 3.723, "c": 9.031}, "sites": [["Y", "2a", 0, 0, 0], ["Au", "4e", 0, 0, 0.3349]]}}, "values": {"volume_Å3_per_atom": 22.35, "density_g_per_cm3": 11.96, "formation_energy_eV_per_atom": -0.865, "band_gap_eV": 0.0, "magnetic_order": "none"}, "notes_on_the_results": {"notes": ["Relaxed YAu₂: space group I4/mmm, 3 atoms in the primitive cell, 22.35 Å³ per atom, 11.96 g/cm³", "Neighbours: Y has 10 Au (8 at 3.08 and 2 at 3.12 Å). Au has 5 Au (1 at 3.01 and 4 at 3.14 Å) and 5 Y (4 at 3.08 and 1 at 3.12 Å). The shortest Y–Y distance is 3.81 Å.", "Formation energy: −0.865 eV per atom, from hcp Y (space group P6_3/mmc, ferromagnetic in LAK, unlike the real metal) and fcc Au (space group Fm-3m).", "Magnetism: no moments. No lower state came from starting with parallel spins. The first, coarse run had moments, which died in the relaxation.", "Band gap (LAK): none, so it is a metal. The density of states at the Fermi level, averaged over about 0.1 eV, is 0.39 per eV per atom."]}, "run_times": {"this_calculation": ["VASP, LAK single point, 3 runs (3 atoms, light settings): from 35 s (75 k-points, spin-polarised) to 93 s (400 k-points, spin-polarised) on 4 vCPUs (Intel Xeon), summing to 2.9 min.", "The learned potential PET-OMat, finite-difference Hessian to precondition DFT's relaxation, 3 runs (3 atoms): 7 to 12 s each on 4 vCPUs (AMD EPYC), summing to 28 s.", "VASP, LAK relaxation, 3 runs (3 atoms): from 3.0 min to 4.5 min (both of those: 288 k-points, spin-polarised, 4 steps) on 16 vCPUs, summing to 11 min.", "VASP, LAK single point with band energies (3 atoms, 600 k-points, bands at 153 k-points): 3.1 min on 4 vCPUs (Intel Xeon).", "Together these used 3.4 vCPU-hours."]}}